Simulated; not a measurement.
{"material": "amorphous SiO₂/largely crystalline HfO₂ with an oxide layer of 75% Sn and 25% Ag", "family": "dipole layers between amorphous silica and largely crystalline hafnia", "design": {"dopant": "Sn", "codopant": "Ag", "share": 25}, "added_cations_1e14_per_cm2": {"Ag": 1.81, "Sn": 5.44}, "method": "Learned potentials made this structure. NEP89 quenched the two films, and PET-MAD relaxed them, and then, with every mass set to 25 u, melted the middle of the stack at 5000 K, held it at 3200 K for 4.5 ps, cooled it to 1400 K in 9 ps and then to 100 K, and relaxed it. r²SCAN at 500 eV (PAW, Γ point, dipole correction) then relaxed it for up to 12 steps, towards 0.12 eV/Å. Atoms tagged 0 stayed where the potentials put them, and those tagged 2 moved as one body. The undoped stacks' and crystalline oxides' values were calculated beforehand in the DFT code, with the same PAW files. A threshold shift is the vacuum step of a blank, which is the same stack with a layer of HfO₂, less this stack's.", "check_against_measurements": "This method missed its check: for six elements, differences between mean shifts were 0.32 V off, where 0.25 was allowed and predicting no change gives 0.44. That supports a large change's direction, and not its size. The other quantities are unchecked. No measured shift was compared for Ag. No measured shift was compared for Sn.", "limits": "There is no silicon channel, gate metal or fixed charge, and the layer was put at the interface by hand. The potentials have no explicit long-range electrostatics. PET-MAD's energies favour large dipoles more than r²SCAN's do, so it probably exaggerates differences between layers. The slab's free faces can set its gap. The melt's height is fixed by an assumed volume for each oxide, which the added thickness mostly repeats.", "note": "This is one small glass. Its step scatters from glass to glass by 0.6 to 1.2 V, depending on the layer, so only the mean of many is a prediction. A state's shares are as the DFT code divides it among the atoms, and another division would give other shares.", "zero_of_the_shifts": "The blank only adds HfO₂ to HfO₂, which should shift nothing, yet its vacuum step lies 0.26 ± 0.05 V from that of the stack with no layer, for an unknown cause. So the zero of these shifts is unsure by about that much, and those from the blank were mostly more negative than the measured ones. This layer's mean shift is negative from the blank and positive from the stack with no layer, so the calculation doesn't show which way it moves a threshold.", "threshold_shift_of_all_cells_V": {"mean": -0.268, "standard_error": 0.071, "cells": 116, "mean_from_the_stack_with_no_layer": 0.018}, "left_out_of_the_mean_because": "the gap was under 0.2 eV", "r2SCAN": {"vacuum_step_hafnia_less_silica_eV": -2.039, "slab_gap_eV": 0.157, "highest_filled_state_shares": {"O": 0.95, "Si": 0.03, "Hf": 0.0, "Ag": 0.01, "Sn": 0.01}, "lowest_empty_state_shares": {"O": 0.52, "Si": 0.01, "Hf": 0.01, "Ag": 0.28, "Sn": 0.17}, "threshold_shift_V": 0.414, "largest_force_left_eV_per_angstrom": 0.407, "dopants": {"Ag": {"effective_coordination_number": 2.38, "oxygen_bond_angstrom": 2.222, "share_of_its_oxygens_on_Si": 0.75, "share_of_its_oxygens_on_Hf": 0.0}, "Sn": {"effective_coordination_number": 4.8, "oxygen_bond_angstrom": 2.017, "share_of_its_oxygens_on_Si": 0.39, "share_of_its_oxygens_on_Hf": 0.52}}, "Si_O_Si_bridges": 43, "oxygens_on_one_Si": 10, "O_O_bonds": 0}, "structure_from_the_learned_potentials": {"cell_angstrom": [10.5, 10.5, 29.0], "elements": "O Si O O O O O O O O O O O Si Si Si O O Si Si O O O O Si Si O Si Si O Si O Si O O O O Si O Si Si O O O Si O O O O O Si O O O O O O O Si O Si O Si O O Si Si Si Si O O O O Hf O O O Hf O O O Hf O O Hf O O Hf Hf O O Hf O O O O Hf O O O O Hf Hf O Hf O Hf Hf O Hf O O O Hf O O Hf O O Hf O O O Hf Hf O Hf O O O O Hf Hf O O Hf O O O O O Hf O O O O O O O Ag Sn O O O O Ag O Sn O O O Sn Sn Sn Sn", "tags": "100110001110111100110010000011100110110001111101011010011110000111001100121121222111221122211111122121222221211212221121221121112212211221112221111111111111111111111", "positions_angstrom": [[7.312, 9.848, 10.915], [8.002, 7.991, 6.029], [7.133, 3.147, 7.4], [7.843, 6.579, 9.483], [2.605, 5.179, 10.791], [8.863, 3.274, 5.492], [6.727, 7.056, 5.642], [1.797, 2.548, 8.479], [8.544, 7.989, 12.25], [9.148, 1.985, 18.184], [1.403, 7.073, 12.254], [3.029, 1.208, 6.565], [9.656, 10.37, 11.982], [5.986, 10.256, 11.75], [9.813, 3.99, 11.651], [10.054, 7.988, 14.962], [7.755, 9.486, 5.367], [6.931, 1.698, 5.143], [5.75, 4.925, 12.927], [1.763, 8.489, 12.883], [6.109, 5.636, 7.775], [7.339, 0.576, 7.503], [10.359, 3.642, 10.145], [2.779, 5.827, 8.38], [5.842, 5.8, 6.188], [6.678, 1.872, 8.27], [9.803, 2.257, 7.948], [6.895, 0.259, 5.944], [4.49, 8.921, 9.485], [9.295, 6.699, 14.277], [8.448, 6.52, 12.872], [10.271, 7.116, 8.16], [10.006, 3.238, 6.629], [1.673, 9.622, 11.705], [6.194, 3.918, 11.706], [5.298, 10.439, 5.947], [5.063, 5.832, 10.027], [7.043, 2.576, 11.397], [10.113, 4.796, 7.075], [2.876, 5.554, 6.781], [8.895, 7.682, 8.818], [7.076, 2.192, 9.799], [8.6, 2.86, 11.914], [4.78, 10.006, 10.664], [8.741, 9.241, 11.289], [1.198, 1.426, 12.763], [8.03, 8.326, 7.613], [5.941, 4.044, 14.277], [1.516, 6.285, 6.196], [4.06, 5.703, 16.583], [0.667, 0.4, 11.651], [4.183, 9.732, 8.112], [6.252, 1.342, 12.117], [0.881, 2.665, 5.98], [4.234, 6.1, 6.057], [9.401, 8.749, 9.897], [0.572, 8.801, 13.986], [3.385, 7.81, 9.942], [3.437, 6.153, 9.842], [3.01, 3.944, 6.587], [10.464, 6.344, 6.736], [6.355, 4.455, 5.372], [4.367, 0.51, 7.15], [9.102, 5.436, 11.85], [0.526, 1.072, 10.164], [6.24, 6.515, 9.131], [2.219, 2.569, 6.899], [7.271, 3.165, 5.787], [0.355, 2.384, 9.233], [5.809, 8.073, 9.067], [9.401, 7.14, 5.73], [5.075, 1.674, 8.053], [9.517, 9.968, 17.827], [9.095, 10.041, 23.429], [5.105, 10.211, 17.804], [7.317, 0.224, 16.578], [5.595, 8.578, 22.036], [9.014, 5.978, 19.696], [2.095, 0.801, 21.849], [2.096, 3.326, 22.038], [7.346, 0.835, 23.805], [7.32, 8.754, 17.441], [4.18, 2.849, 16.524], [8.901, 7.46, 18.196], [7.344, 7.459, 22.326], [3.844, 6.086, 23.797], [5.816, 9.36, 13.049], [3.563, 3.116, 18.484], [2.096, 10.043, 23.431], [3.846, 8.894, 23.857], [9.093, 0.795, 21.846], [5.602, 0.549, 19.73], [7.433, 1.915, 20.201], [0.357, 4.716, 20.115], [3.968, 4.715, 19.689], [7.309, 9.962, 19.348], [7.466, 3.314, 18.525], [3.846, 0.835, 23.801], [2.096, 8.576, 22.038], [6.194, 4.913, 17.925], [5.596, 6.052, 21.844], [2.16, 5.79, 19.708], [3.845, 2.21, 22.33], [9.095, 3.321, 22.041], [5.595, 4.795, 23.426], [7.342, 3.645, 23.856], [3.844, 7.462, 22.328], [0.286, 3.301, 18.711], [7.344, 8.893, 23.852], [3.856, 8.575, 18.389], [1.918, 1.898, 18.287], [0.347, 3.642, 23.856], [7.374, 7.155, 20.301], [5.596, 10.044, 23.429], [9.097, 8.572, 22.038], [0.343, 6.083, 23.806], [9.062, 0.534, 19.661], [3.82, 7.213, 20.128], [9.099, 6.045, 21.845], [2.028, 0.474, 19.747], [2.09, 6.05, 21.847], [3.846, 3.645, 23.855], [0.288, 1.936, 20.236], [0.332, 8.43, 18.392], [0.345, 7.456, 22.331], [8.966, 9.037, 15.542], [5.727, 6.049, 19.645], [2.158, 7.087, 18.121], [0.346, 8.892, 23.857], [7.345, 6.086, 23.797], [3.707, 1.938, 20.188], [2.095, 4.794, 23.429], [7.344, 2.208, 22.331], [0.364, 7.21, 20.065], [6.913, 2.92, 16.474], [0.346, 2.207, 22.33], [5.595, 3.328, 22.035], [5.739, 7.675, 18.376], [3.555, 8.38, 16.275], [0.244, 9.87, 19.99], [5.598, 0.802, 21.849], [9.095, 4.793, 23.429], [0.343, 0.833, 23.801], [7.356, 4.691, 20.03], [9.175, 4.511, 18.205], [6.879, 6.122, 13.04], [0.57, 4.019, 12.683], [0.518, 7.58, 16.264], [4.24, 5.475, 12.941], [10.36, 2.107, 14.333], [5.458, 4.432, 16.107], [4.612, 0.438, 15.036], [2.024, 9.617, 18.219], [5.584, 2.169, 18.519], [1.935, 4.394, 18.155], [2.905, 1.071, 13.928], [3.872, 9.914, 19.986], [9.236, 0.55, 16.105], [6.326, 8.24, 15.81], [1.825, 5.485, 14.675], [3.183, 8.463, 13.657], [5.613, 1.306, 16.512], [4.829, 8.949, 14.727], [2.438, 6.709, 16.051], [2.193, 5.336, 12.725]]}, "structure_after_r2SCAN": {"cell_angstrom": [10.5, 10.5, 29.0], "elements": "O Si O O O O O O O O O O O Si Si Si O O Si Si O O O O Si Si O Si Si O Si O Si O O O O Si O Si Si O O O Si O O O O O Si O O O O O O O Si O Si O Si O O Si Si Si Si O O O O Hf O O O Hf O O O Hf O O Hf O O Hf Hf O O Hf O O O O Hf O O O O Hf Hf O Hf O Hf Hf O Hf O O O Hf O O Hf O O Hf O O O Hf Hf O Hf O O O O Hf Hf O O Hf O O O O O Hf O O O O O O O Ag Sn O O O O Ag O Sn O O O Sn Sn Sn Sn", "tags": "100110001110111100110010000011100110110001111101011010011110000111001100121121222111221122211111122121222221211212221121221121112212211221112221111111111111111111111", "positions_angstrom": [[7.21, 9.787, 10.878], [8.002, 7.991, 6.029], [7.133, 3.147, 7.4], [7.846, 6.597, 9.507], [2.716, 5.071, 10.741], [8.863, 3.274, 5.492], [6.727, 7.056, 5.642], [1.797, 2.548, 8.479], [8.488, 7.905, 12.124], [8.688, 1.473, 17.919], [1.288, 6.972, 11.948], [3.029, 1.208, 6.565], [9.532, 10.32, 11.96], [5.92, 10.164, 11.782], [9.735, 3.925, 11.583], [9.931, 7.925, 14.745], [7.755, 9.486, 5.367], [6.931, 1.698, 5.143], [5.658, 4.859, 12.926], [1.726, 8.325, 12.666], [6.109, 5.636, 7.775], [7.339, 0.576, 7.503], [10.212, 3.643, 10.058], [2.779, 5.827, 8.38], [5.842, 5.8, 6.188], [6.678, 1.872, 8.27], [9.803, 2.257, 7.948], [6.895, 0.259, 5.944], [4.467, 8.909, 9.479], [9.079, 6.648, 14.177], [8.274, 6.459, 12.756], [10.271, 7.116, 8.16], [10.006, 3.238, 6.629], [1.604, 9.633, 11.675], [6.103, 3.808, 11.75], [5.298, 10.439, 5.947], [5.097, 5.83, 10.045], [6.97, 2.491, 11.408], [10.113, 4.796, 7.075], [2.876, 5.554, 6.781], [8.895, 7.682, 8.818], [7.054, 2.154, 9.82], [8.55, 2.755, 11.962], [4.699, 9.956, 10.718], [8.641, 9.192, 11.216], [0.835, 1.325, 12.948], [8.03, 8.326, 7.613], [6.076, 4.138, 14.332], [1.516, 6.285, 6.196], [3.489, 5.103, 16.48], [0.545, 0.358, 11.652], [4.183, 9.732, 8.112], [6.246, 1.244, 12.17], [0.881, 2.665, 5.98], [4.234, 6.1, 6.057], [9.392, 8.8, 9.854], [0.621, 8.585, 13.862], [3.378, 7.781, 9.942], [3.474, 6.127, 9.812], [3.01, 3.944, 6.587], [10.464, 6.344, 6.736], [6.355, 4.455, 5.372], [4.367, 0.51, 7.15], [8.964, 5.321, 11.836], [0.508, 1.152, 10.245], [6.247, 6.526, 9.12], [2.219, 2.569, 6.899], [7.271, 3.165, 5.787], [0.343, 2.403, 9.209], [5.796, 8.076, 9.066], [9.401, 7.14, 5.73], [5.075, 1.674, 8.053], [8.917, 9.436, 17.703], [8.584, 9.618, 23.289], [4.576, 9.812, 17.734], [6.761, -0.294, 16.485], [5.083, 8.155, 21.896], [8.51, 5.531, 19.584], [1.584, 0.378, 21.709], [1.584, 2.903, 21.898], [6.834, 0.412, 23.665], [6.799, 8.23, 17.547], [3.741, 2.427, 16.304], [8.419, 6.972, 18.049], [6.833, 7.036, 22.186], [3.332, 5.662, 23.657], [5.824, 9.273, 13.1], [3.072, 2.754, 18.281], [1.584, 9.62, 23.291], [3.335, 8.47, 23.717], [8.582, 0.372, 21.706], [5.046, 0.167, 19.631], [6.98, 1.51, 20.02], [-0.146, 4.276, 19.998], [3.463, 4.294, 19.542], [6.775, 9.538, 19.29], [6.962, 2.9, 18.401], [3.334, 0.412, 23.661], [1.584, 8.153, 21.898], [5.698, 4.462, 17.791], [5.084, 5.629, 21.704], [1.65, 5.383, 19.594], [3.333, 1.787, 22.19], [8.583, 2.898, 21.901], [5.084, 4.371, 23.286], [6.83, 3.222, 23.716], [3.332, 7.038, 22.188], [-0.188, 2.901, 18.585], [6.832, 8.47, 23.712], [3.34, 8.181, 18.301], [1.44, 1.503, 18.118], [-0.165, 3.219, 23.716], [6.872, 6.737, 20.131], [5.084, 9.621, 23.289], [8.585, 8.149, 21.898], [-0.169, 5.66, 23.666], [8.561, 0.072, 19.576], [3.297, 6.792, 20.0], [8.587, 5.622, 21.705], [1.533, 0.088, 19.608], [1.578, 5.626, 21.707], [3.334, 3.221, 23.715], [-0.249, 1.5, 20.063], [-0.148, 8.009, 18.252], [-0.167, 7.033, 22.191], [8.859, 9.134, 14.983], [5.206, 5.594, 19.546], [1.691, 6.682, 17.982], [-0.166, 8.469, 23.717], [6.833, 5.663, 23.657], [3.206, 1.536, 20.007], [1.583, 4.37, 23.289], [6.832, 1.785, 22.191], [-0.123, 6.772, 19.905], [6.462, 2.428, 16.325], [-0.166, 1.784, 22.19], [5.083, 2.904, 21.895], [5.186, 7.204, 18.256], [3.285, 7.971, 16.126], [-0.256, 9.449, 19.835], [5.086, 0.378, 21.709], [8.584, 4.37, 23.289], [-0.169, 0.41, 23.661], [6.84, 4.252, 19.904], [8.668, 4.036, 18.096], [6.687, 6.141, 12.85], [0.555, 3.899, 12.494], [0.162, 7.466, 16.149], [4.092, 5.227, 13.095], [9.295, 1.513, 13.888], [5.036, 4.033, 15.95], [4.18, 0.006, 14.95], [1.535, 9.222, 18.092], [5.075, 1.776, 18.38], [1.417, 4.005, 18.031], [2.376, 0.659, 14.139], [3.359, 9.498, 19.898], [8.622, 0.248, 16.187], [6.088, 7.779, 15.738], [1.423, 5.481, 14.425], [3.19, 8.187, 13.336], [5.119, 0.87, 16.443], [4.672, 8.577, 14.6], [2.082, 6.398, 15.963], [2.08, 5.258, 12.571]]}, "run_times": ["melt and quench of 2 cells with the learned potential PET-MAD, 64 runs (165 atoms): 2,189 to 5,012 s each on 4 vCPUs (AMD EPYC, Intel Xeon).", "r²SCAN relaxation, 127 runs (165 atoms): 136 to 1,533 s each on 16 vCPUs (AMD EPYC, Intel Xeon).", "HSE06 single point, 4 runs (165 atoms): 758 to 1,166 s each on 16 vCPUs (Intel Xeon)."]}